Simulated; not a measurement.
{"formula": "MgCrIr2", "space_group": "P4/mmm", "property": "Mössbauer parameters", "of": {"nucleus": "193Ir"}, "method": {"name": "r²SCAN", "program": "dft", "known_error": "These runs use the DFT code's usual PAW data, as the ground state did."}, "notes": ["The hyperfine field rests on the calculated magnetic order, leaves out its orbital and dipolar parts, which can be as large, and isn't given as a value. It has hardly been tested at this nucleus, and may be several times off.", "Spin–orbit coupling is left out, which can move the gradients at and beside Ir. In our tests it moved some heavy elements' by next to nothing, and Bi's in Bi₂Se₃ by over half.", "The gradients are those of the magnetic state, whose order, uneven filling of the orbitals or slight distortion can give a site a gradient or an asymmetry that the structure's symmetry forbids.", "The remaining notes are on the crystal's structure and ground state.", "r²SCAN puts the magnetic metals Cr, Fe and Co too low in energy beside many of their compounds, so one that has been made can seem unstable, most of all where that element is among its competing phases.", "r²SCAN can give a metal moments that are too large, or that the real one lacks, and can choose the wrong order."], "caution": "The crystal's structure or ground state is in some doubt; see the notes after the results.", "structure": {"cell": {"a": 3.033, "c": 6.163}, "sites": [["Mg", "1a", 0, 0, 0], ["Cr", "1b", 0, 0, 0.5], ["Ir", "2h", 0.5, 0.5, 0.265]], "relaxed_in": "r²SCAN", "starting_structure": "a calculated one from the Alexandria database"}, "values": {"sites": {"Ir": {"isomer_shift_mm_per_s": 0.43, "quadrupole_splitting_mm_per_s": 0.09, "contact_hyperfine_field_T": null}}}, "ground_state": {"method": "r²SCAN", "program": "dft", "energy_above_hull_meV_per_atom": 10, "magnetic_order": "antiferromagnetic"}, "notes_on_the_results": {"notes": ["The parameters are for atoms at rest. Velocities are for the γ ray of 73 keV. The splitting has the sign of eQVzz, for the ground level's tabulated quadrupole moment Q of +751 mb (Stone, IAEA, INDC(NDS)-0833, 2021).", "At Ir, a coarser mesh of k-points changes the quadrupole splitting by 0.03 mm/s.", "So its gradient, in 10²¹ V/m², isn't given as a value: Vzz = +0.54 at right angles to c and η = 0.64.", "At Ir the calculation gives a contact hyperfine field of zero.", "By Löwdin's projections in the DFT code, Ir's d orbitals hold 8.22 electrons, and dxy + dx²−y² − (dxz + dyz)/2 − dz² is +0.02, with z along the axis of Vzz. These counts move charge from anions to cations, so they compare only between sites with like neighbours, and to about 0.03 electron. A positive imbalance makes Vzz more positive, but uneven p orbitals, which aren't counted, often outweigh it.", "The isomer shift is against Ir metal, from the density at the nucleus by a straight line that is fitted to the measured shifts of 7 sites. So few sites make the known error itself unsure, and five of them are complex ions, which we calculated in salts of our own choice.", "The remaining notes are on the crystal's structure and ground state.", "The crystal's relaxation moved far from the starting structure.", "In its magnetic order, a distortion strains the crystal by up to 0.2%, which is averaged out in the structure that is given."]}, "run_times": {"this_property": ["r²SCAN single point with electric field gradients (8 atoms, 3,600 k-points, spin-polarised): 2.6 min on 16 vCPUs (Intel Xeon).", "r²SCAN single point with electric field gradients on a coarser k-mesh as a check (8 atoms, 1,664 k-points, spin-polarised): 82 s on 16 vCPUs (Intel Xeon).", "r²SCAN single point (8 atoms, 704 k-points, spin-polarised): 35 s on 16 vCPUs (AMD EPYC).", "Together these used 73 vCPU-minutes."]}}